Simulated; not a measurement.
{"material": "V(110) on Zr-ended Zr₂SnC(0001) (211 MAX structure)", "family": "metal films on conducting carbides and nitrides", "design": {"metal": "V(110)", "substrate": "Zr2SnC(0001):Zr"}, "interface": "V(110) on Zr-ended Zr₂SnC(0001) (211 MAX structure)", "metal_structure": "bcc", "model": "A clean film on a clean face, at 0 K. It is strained to a common cell with at least six of its atoms to a layer, and never to a smaller one or a multiple of that, even where the two lattices match, so it usually meets the face at many different sites. The work of adhesion is the work to part them, or twice the metal's surface energy if that is less. The contact angle follows from it by the Young–Dupré equation.", "method": "r²SCAN+rVV10 with PAW at 450 eV, in the DFT code. The learned potential PET-MAD searched for the face's reconstruction and the film's placing, and DFT relaxed the lowest that it found, with the ceramic's lower half held and the film's outer layers rigid. There is no dipole correction. Each material's crystal and surface energy, and an insulator's band edges, were calculated once beforehand, and aren't among this design's timed runs.", "check_against_measurements": {"summary": "The work of adhesion was compared with published wetting, mostly read at second hand (Samsonov 1980, Xiao 1996, Nicholas 1998, Frage 2002, and others). Nearly all is of liquid drops, whose works were divided by 0.78, the median ratio of the liquids' measured tensions to the calculated surface energies. Only six pairs on these crystals were scored, too few for a verdict. Changes between Ag, Cu, Co and Ni on TiN were 0.89 J/m² off, against 1.68 for predicting none. The one change of substrate was 2.7 J/m² off, against a single doubtful angle for Co on ZrN, so the least change is supported only for a change of metal. On TiN and TiC, Ag, Cu, Co and Sn came out 0.5 to 1.2 J/m² too high. Pairs that reacted in the laboratory or were disputed were left out, though some are allowed here, such as Co on TiC. The angle was not scored, and the height is unchecked. Those six are all on the rock salt structure. Two that were found later, Cu on Mo₂C and Ag on Ti₂SnC, were missed by 0.1 and 0.2 J/m². The second was calculated to wet fully, so its value is just twice silver's surface energy. The other structures are unchecked, as are films of Sb, Bi and compounds.", "properties": {"work of adhesion": {"bar": "missed, with an error in a change of 1.30 J/m² where at most 0.45 was allowed, on 4 independent changes where 8 were needed", "least_change_taken_as_resolved": "1.5 J/m²"}}}, "warnings": ["This face's ending names its highest atoms, or an ionic crystal's highest cation, which needn't make up its whole outer plane."], "work_of_adhesion_J_per_m2": 4.29, "work_to_part_J_per_m2": 4.29, "work_to_part_before_sides_relax_J_per_m2": 4.42, "work_to_part_by_PET_MAD_J_per_m2": 3.76, "contact_angle_degrees": 62, "metal_surface_energy_J_per_m2": 2.92, "ceramic_surface_energy_mean_of_both_faces_J_per_m2": 2.14, "first_layer_above_highest_ceramic_atom_angstrom": 2.6, "first_layer_to_nearest_ceramic_atom": {"V–Sn": {"least_angstrom": 7.63, "mean_angstrom": 7.64}, "V–Zr": {"least_angstrom": 2.79, "mean_angstrom": 2.9}, "V–C": {"least_angstrom": 3.87, "mean_angstrom": 4.07}}, "in_the_top_angstrom_of_a_cell_of_the_bare_face": "1 Zr", "area_angstrom2": 49.0, "film_principal_strains": [-0.0004, -0.0206], "angle_as_laid_between_film_shortest_in_plane_bond_and_face_shortest_repeat_degrees": 25.3, "k_mesh": [5, 3, 1], "crystals": ["Zr₂SnC is indexed in P63/mmc, with a = 3.366 Å, c = 14.620 Å, as DFT relaxed it. It started from the Materials Project's entry mp-4613, which PET-MAD relaxed first."], "structure_relaxed_by_PET_MAD": {"cell_angstrom": [[-5.048, 2.915, 0.0], [-1.683, -8.744, 0.0], [0.0, 0.0, 32.447]], "elements": ["Sn", "Sn", "Sn", "Sn", "Sn", "Zr", "Zr", "Zr", "Zr", "Zr", "C", "C", "C", "C", "C", "Zr", "Zr", "Zr", "Zr", "Zr", "Sn", "Sn", "Sn", "Sn", "Sn", "Zr", "Zr", "Zr", "Zr", "Zr", "C", "C", "C", "C", "C", "Zr", "Zr", "Zr", "Zr", "Zr", "V", "V", "V", "V", "V", "V", "V", "V", "V", "V", "V", "V", "V", "V", "V", "V", "V", "V", "V", "V", "V", "V", "V", "V", "V", "V", "V", "V", "V", "V", "V", "V"], "positions_angstrom": [[-1.683, -6.799, 5.5], [-5.049, -0.97, 5.5], [-3.366, -3.885, 5.5], [-5.049, -6.799, 5.5], [-1.683, -0.97, 5.5], [-5.048, -4.858, 8.073], [-3.365, -1.944, 8.073], [-1.683, -4.858, 8.073], [-1.683, 0.971, 8.073], [-5.048, 0.971, 8.073], [-3.366, -5.829, 9.316], [-1.683, -2.914, 9.316], [-5.048, -2.914, 9.316], [-0.0, 0.0, 9.316], [-3.366, 0.0, 9.316], [-1.683, -6.801, 10.563], [-5.048, -0.972, 10.563], [-3.366, -3.886, 10.563], [-3.366, 1.943, 10.563], [-1.683, -0.972, 10.563], [-5.036, -4.866, 12.99], [-3.353, -1.952, 12.991], [-1.669, -4.867, 12.991], [-1.672, 0.962, 12.991], [-5.036, 0.961, 12.992], [-1.673, -6.804, 15.428], [-5.036, -0.973, 15.432], [-3.35, -3.886, 15.433], [-3.353, 1.945, 15.43], [-1.671, -0.975, 15.433], [-3.354, -5.826, 16.634], [-1.669, -2.918, 16.638], [-5.035, -2.924, 16.631], [0.007, -0.004, 16.635], [-3.348, 0.0, 16.632], [-5.05, -4.858, 17.939], [-3.368, -1.936, 17.935], [-1.648, -4.874, 17.934], [-1.679, 0.984, 17.938], [-5.012, 0.96, 17.935], [-9.312, -10.77, 20.577], [-9.294, -8.247, 20.581], [-11.67, -9.209, 20.496], [-7.195, -4.468, 20.523], [-9.645, -5.708, 20.491], [-6.898, -9.625, 20.462], [-9.833, -3.208, 20.52], [-7.118, -6.972, 20.582], [-7.915, -11.463, 22.65], [-8.145, -8.911, 22.657], [-10.446, -10.022, 22.662], [-6.023, -5.262, 22.657], [-8.335, -6.365, 22.663], [-10.666, -7.456, 22.645], [-8.561, -3.83, 22.657], [-10.867, -4.92, 22.651], [-9.184, -10.741, 24.843], [-9.394, -8.191, 24.843], [-11.708, -9.284, 24.843], [-7.291, -4.548, 24.843], [-9.605, -5.641, 24.843], [-6.87, -9.648, 24.843], [-9.815, -3.09, 24.843], [-7.08, -7.098, 24.843], [-7.922, -11.47, 26.947], [-8.132, -8.92, 26.947], [-10.446, -10.013, 26.947], [-6.029, -5.276, 26.947], [-8.342, -6.369, 26.947], [-10.656, -7.462, 26.947], [-8.553, -3.819, 26.947], [-10.867, -4.912, 26.947]]}, "structure_relaxed_by_DFT": {"cell_angstrom": [[-5.048, 2.915, 0.0], [-1.683, -8.744, 0.0], [0.0, 0.0, 32.447]], "elements": ["Sn", "Sn", "Sn", "Sn", "Sn", "Zr", "Zr", "Zr", "Zr", "Zr", "C", "C", "C", "C", "C", "Zr", "Zr", "Zr", "Zr", "Zr", "Sn", "Sn", "Sn", "Sn", "Sn", "Zr", "Zr", "Zr", "Zr", "Zr", "C", "C", "C", "C", "C", "Zr", "Zr", "Zr", "Zr", "Zr", "V", "V", "V", "V", "V", "V", "V", "V", "V", "V", "V", "V", "V", "V", "V", "V", "V", "V", "V", "V", "V", "V", "V", "V", "V", "V", "V", "V", "V", "V", "V", "V"], "positions_angstrom": [[-1.683, -6.799, 5.5], [-5.049, -0.97, 5.5], [-3.366, -3.885, 5.5], [-5.049, -6.799, 5.5], [-1.683, -0.97, 5.5], [-5.048, -4.858, 8.073], [-3.365, -1.944, 8.073], [-1.683, -4.858, 8.073], [-1.683, 0.971, 8.073], [-5.048, 0.971, 8.073], [-3.366, -5.829, 9.316], [-1.683, -2.914, 9.316], [-5.048, -2.914, 9.316], [-0.0, 0.0, 9.316], [-3.366, 0.0, 9.316], [-1.683, -6.801, 10.563], [-5.048, -0.972, 10.563], [-3.366, -3.886, 10.563], [-3.366, 1.943, 10.563], [-1.683, -0.972, 10.563], [-5.044, -4.864, 12.977], [-3.362, -1.949, 12.977], [-1.674, -4.862, 12.977], [-1.678, 0.965, 12.976], [-5.043, 0.962, 12.978], [-1.686, -6.802, 15.401], [-5.051, -0.97, 15.409], [-3.364, -3.885, 15.404], [-3.366, 1.947, 15.401], [-1.683, -0.974, 15.404], [-3.363, -5.816, 16.626], [-1.687, -2.912, 16.629], [-5.048, -2.927, 16.63], [-0.011, -0.009, 16.626], [-3.355, 0.005, 16.63], [-5.065, -4.866, 17.91], [-3.384, -1.935, 17.91], [-1.669, -4.873, 17.915], [-1.685, 0.99, 17.91], [-5.029, 0.965, 17.915], [-9.274, -10.774, 20.568], [-9.329, -8.23, 20.551], [-11.667, -9.226, 20.472], [-7.212, -4.479, 20.514], [-9.632, -5.705, 20.47], [-6.884, -9.638, 20.424], [-9.836, -3.194, 20.511], [-7.098, -7.008, 20.57], [-7.924, -11.47, 22.626], [-8.136, -8.918, 22.613], [-10.445, -10.013, 22.619], [-6.023, -5.279, 22.622], [-8.342, -6.37, 22.619], [-10.658, -7.463, 22.62], [-8.548, -3.823, 22.622], [-10.867, -4.91, 22.627], [-9.185, -10.742, 24.717], [-9.395, -8.191, 24.717], [-11.709, -9.284, 24.717], [-7.292, -4.548, 24.717], [-9.605, -5.641, 24.717], [-6.871, -9.648, 24.717], [-9.816, -3.091, 24.717], [-7.081, -7.098, 24.717], [-7.922, -11.47, 26.821], [-8.133, -8.92, 26.821], [-10.447, -10.013, 26.821], [-6.029, -5.277, 26.821], [-8.343, -6.37, 26.821], [-10.657, -7.462, 26.821], [-8.554, -3.819, 26.821], [-10.867, -4.912, 26.821]]}, "run_times": ["search of a film's placings with PET-MAD (72 atoms): 40 s on 16 vCPUs (AMD EPYC).", "r²SCAN+rVV10 relaxation of a slab, 5 runs (32 to 72 atoms): 33 to 203 s each on 16 vCPUs (AMD EPYC, Intel Xeon)."]}